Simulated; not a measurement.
{"formula": "Sr2MnSnSe5", "space_group": "Cmc2_1", "property": "refractive index and optical absorption", "method": {"name": "r²SCAN+rVV10 by independent particles, moved to HSE06's gap, without excitons, local fields, phonons or spin–orbit coupling", "program": "dft", "known_error": "We have no test on magnets, and in our tests on 54 other crystals with direct gaps over 1.2 eV, it missed the refractive index measured below the gap by 3% on average."}, "notes": ["HSE06 can hold up moments and open a false gap in a compound that is really a metal, as many with one d electron or a mixed valence are.", "The onsets share the error of HSE06's gap. In our tests on eight chalcogenides of divalent manganese, HSE06 missed the measured gap by 0.3 eV on average, and was about 1 eV too narrow in the one oxide.", "The remaining notes are on the crystal's structure and ground state.", "r²SCAN+rVV10 can choose the wrong magnetic order, or give one to a crystal that really has none."], "caution": "Some of these results are doubtful; see the notes after them.", "structure": {"cell": {"a": 4.113, "b": 17.933, "c": 12.961}, "sites": [["Sr", "4a", 0, 0.096, 0], ["Sr", "4a", 0, 0.1267, 0.3644], ["Mn", "4a", 0, 0.4375, 0.2294], ["Sn", "4a", 0, 0.2203, 0.6429], ["Se", "4a", 0, 0.0686, 0.619], ["Se", "4a", 0, 0.2701, 0.9977], ["Se", "4a", 0, 0.2987, 0.2863], ["Se", "4a", 0, 0.3658, 0.6744], ["Se", "4a", 0, 0.4977, 0.8952]], "relaxed_in": "r²SCAN+rVV10", "starting_structure": "a calculated one from the Alexandria database"}, "values": {"refractive_index_at_long_wavelengths": 2.88, "electronic_permittivity": 8.28, "refractive_index_at_589_nm": 3.03, "refractive_index_at_589_nm_by_polarisation": {"along a": 3.02, "along b": 2.87, "along c": 3.19}, "birefringence_at_long_wavelengths": 0.091, "birefringence_at_589_nm": 0.317, "abbe_number": null, "onset_of_direct_absorption_at_1_per_μm_eV": 0.76, "onset_above_band_gap_eV": 0.05, "onset_of_direct_absorption_at_10_per_μm_eV": 2.13, "direct_absorption_at_589_nm_per_μm": 9.7, "efficiency_of_an_ideal_solar_cell_0.5_μm_thick_by_direct_absorption_percent": 21.7}, "ground_state": {"method": "r²SCAN+rVV10", "program": "dft", "energy_above_hull_meV_per_atom": 43, "magnetic_order": "antiferromagnetic"}, "notes_on_the_results": {"notes": ["Every transition is moved up by 0.41 eV, which makes the least direct gap 0.71 eV, as in HSE06. That is also its band gap.", "The transition across r²SCAN+rVV10's least direct gap is weak: its Kane energy 2|p|²/m is 0.51 eV, as a mean over polarisations (0.00 along a, 0.00 along b and 1.5 along c). The first transition at that point whose mean Kane energy is 1 eV or more lies 1.59 eV higher.", "Some polarisation reaches 1 per μm at 0.71 eV, and at 1.08 eV all of them do, a spread of 0.37 eV. By axis, it is first reached at 0.99 eV along a, 0.97 eV along b and 0.71 eV along c.", "Up to 8 eV, the mean ε₂, smoothed by 0.1 eV, has peaks of 4.9 at 2.4 eV and 9.5 at 5.6 eV.", "Light of 589 nm lies above the direct gap, so the index there is the real part of a complex one, which we haven't tested and which can change fast with the wavelength. The mean index doesn't rise from 656 nm to 486, where it is 2.90 and 2.76, so it has no Abbe number.", "Sunlight (AM1.5G) offers 60.3 mA/cm² above the band gap of 0.71 eV, of which a film 500 nm thick on a mirror, with no reflection at its front, absorbs 54.8. With only the radiative loss of a perfect absorber with that gap, a film's efficiency would be 21.7%. That is as uncertain as the absorption near the edge.", "The shift exceeds the gap that it corrects, so the strength of the absorption near the edge is uncertain. Where that absorption is strong, the index is uncertain too, even at long wavelengths. In a magnet one shift for all transitions is crude, and those within an ion's own shell, which colour many such crystals, are missing. Its magnetic order, with its orbitals, has less symmetry than the given structure, and so adds to any difference between polarisations. Domains, or warmth, would average that part out.", "The remaining notes are on the crystal's structure and ground state.", "The crystal's relaxation moved far from the starting structure.", "The ground state's band edges weren't searched for again with spin–orbit coupling, so its gap with that may be too wide.", "Calculated moments can open a gap as narrow as this crystal's in one that is really a metal, as r²SCAN's do in TaSe₂, though a real gap may also be wider."]}, "run_times": {"this_property": ["HSE06 single point with band energies, 3 runs (36 atoms, 6 k-points, spin-polarised): from 2.4 min (bands at 8 k-points) to 2.5 min (bands at 5 k-points) on 32 vCPUs (AMD EPYC), summing to 7.3 min.", "PBEsol+U single point, 2 runs (36 atoms, 4 k-points, spin-polarised): 21 s each on 4 vCPUs (AMD EPYC).", "PBEsol+U search for the lowest filling of the orbitals (36 atoms, 4 k-points, spin-polarised, light settings): 1.7 min on 4 vCPUs (AMD EPYC).", "r²SCAN+rVV10 single point with independent-particle optics (36 atoms, 48 k-points, 24-point k-mesh for the optics, 489 bands, k·p interpolation between the k-points, spin-polarised): 6.3 min on 16 vCPUs (AMD EPYC).", "r²SCAN+rVV10 single point with independent-particle optics (36 atoms, 48 k-points, 1 k-point for the optics, 105 empty bands, spin-polarised): 4.1 min on 16 vCPUs (AMD EPYC).", "Together these used 6.8 vCPU-hours."]}}